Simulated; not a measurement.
{"formula": "CsPbBr3", "space_group": "Pnma", "property": "the electronic and static permittivities, Born charges and optical vibrations at Γ", "method": {"name": "the dielectric response, starting from the crystal as relaxed in r²SCAN+rVV10", "program": "our DFT code", "run_in": "r²SCAN+rVV10", "as_run": ["Our DFT code calculated the response to a field by perturbation theory in r²SCAN, and the vibrations at Γ from displacements in r²SCAN+rVV10, for the relaxed crystal."], "by_quantity": ["birefringence: r²SCAN, of the electrons alone, at long wavelengths; in size", "electronic permittivity: r²SCAN", "refractive index: r²SCAN, of the electrons alone, at long wavelengths"], "in_general": "Perturbation theory gives the electronic permittivity and, except in most magnets, the Born charges. Where it can't take the ground state's functional, another stands in. Harmonic vibrations give the ions' part. Against measurements, r²SCAN's electronic permittivity was typically 5% off (HSE06's 2%), at worst 31% high or 66% low, and the top frequency 3%. Across 120 crystals, r²SCAN's static permittivity was typically 4% off below 20, and 21% above. Our DFT code gives the electrons' response and force constants. A repeat uses VASP. Our own scripts take slopes where runs give only forces or Berry phases, impose symmetry and sum rules, find the modes, and apply Gonze and Lee's formulas."}, "notes": ["Our DFT code calculated the response to a field by perturbation theory in r²SCAN, and the vibrations at Γ from displacements in r²SCAN+rVV10, for the relaxed crystal."], "values": {"electronic_permittivity": "4.09 (in r²SCAN)", "static_permittivity": 17.1, "refractive_index": "2.022 (in r²SCAN)", "birefringence": "0.063 (in r²SCAN)", "lowest_optical_vibration_at_Γ_in_cm⁻¹": 23, "highest_vibration_at_Γ_without_the_longitudinal_shift_in_cm⁻¹": 157, "highest_vibration_at_Γ_with_the_longitudinal_shift_in_cm⁻¹": 157}, "structure": {"cell": {"a": 8.434, "b": 11.736, "c": 7.909}, "sites": [["Cs", "4c", 0.0727, 0.25, 0.4746], ["Pb", "4a", 0, 0, 0], ["Br", "4c", 0.4958, 0.25, 0.57], ["Br", "8d", 0.196, 0.5362, 0.6891]], "relaxed_in": "r²SCAN+rVV10", "starting_structure": "a measured one from the Crystallography Open Database"}, "notes_on_the_results": {"notes": ["Electronic permittivity ε∞, with the ions held: 4.11 along a, 4.21 along b and 3.95 along c, with a mean of 4.09. Well below the gap and above the vibrations, the mean gives a refractive index of 2.022, and the birefringence is 0.063.", "Born charges in e, as means over directions: Cs +1.27, Pb +3.96, Br1 −1.78 (principal values −3.81, −0.82 and −0.70), Br2 −1.73 (principal values −3.61, −0.80 and −0.78).", "Static permittivity, with the ions free and the cell held: 18.2 along a, 17.3 along b and 15.7 along c, with a mean of 17.1. Of the 13.0 that the ions add to the mean, 2.63 comes from the vibration at 80 cm⁻¹ (kinetic energy 84% Br and 16% Pb), 1.67 from that at 81 cm⁻¹ (84% Br and 16% Pb) and 1.53 from that at 79 cm⁻¹ (74% Br and 17% Pb). The lowest vibration that adds 0.1 or more is at 27 cm⁻¹ (70% Pb and 30% Br), and adds 0.21. The polar vibrations' mean frequency, weighted by what each adds and taken over inverse squares, is 62 cm⁻¹.", "Optical vibrations at Γ, without the longitudinal shift, run from 23 to 157 cm⁻¹, and number 57. The lowest one's kinetic energy is 51% Pb and 39% Br, and the highest one's 100% Br. With the field that a long polar wave brings, the polar vibrations reach 153 cm⁻¹ at most, so the highest frequency is still the 157 of one that isn't polar."]}, "run_times": {"this_calculation": ["Our DFT code, r²SCAN+rVV10 finite-difference Γ-point phonons with their ground state (20 atoms, 24 k-points): 12 min on 16 vCPUs (AMD EPYC).", "Our DFT code, r²SCAN DFPT permittivity and Born charges with their ground state (20 atoms, 24 k-points, 480-point k-mesh for the field's response in a reduced basis): 5.6 min on 16 vCPUs (AMD EPYC).", "Together these used 4.6 vCPU-hours."]}}